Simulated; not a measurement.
{"formula": "NbPdGe", "space_group": "Pnma", "property": "optical response and colour of a metal", "method": {"name": "r²SCAN", "program": "dft", "known_error": "In our tests on 21 metals, its reflectance near 633 nm missed the measured one by 4 percentage points in the median, but by 19 to 28 in copper, TiN and AuAl₂, and in an earlier test by 38 in VN."}, "notes": ["The spectrum is that of independent particles, without local fields or spin–orbit coupling. The free electrons' damping isn't calculated, but taken as 0.1 eV. The transitions between bands are smeared by 0.1 eV, and their lifetimes, which would smooth peaks and dips, are left out.", "A reflectance is a flat surface's at normal incidence, and the colour is that of its mirror reflection in daylight. They and ε are means over polarisations. The film is free-standing and has that mean ε, and the sunlight is AM1.5G. The sphere is far smaller than the wavelength, and a value for a range is a mean over photon energy.", "The lowest plasmon is taken as the first energy at which ε₁ rises through zero with an ε₂ under 2, or under 5 if that zero is sharp. The strongest peak of energy loss can lie far higher. Over 8 eV ε₁ often grazes zero, so the plasmon can be many eV wide, and another zero could have counted. Its energy hasn't been tested against measurement."], "structure": {"cell": {"a": 6.554, "b": 3.809, "c": 7.624}, "sites": [["Nb", "4c", 0.0288, 0.25, 0.1604], ["Pd", "4c", 0.1485, 0.25, 0.5619], ["Ge", "4c", 0.2679, 0.25, 0.8668]], "relaxed_in": "r²SCAN", "starting_structure": "a calculated one, made by putting other elements into a structure from the Materials Project or the Crystallography Open Database and relaxing it with the learned potential PET-OMat"}, "values": {"unscreened_plasma_energy_of_free_electrons_eV": 2.74, "least_unscreened_plasma_energy_over_polarisations_eV": 2.54, "polarisation_of_plasmon_and_onset": "along a", "lowest_plasmon_eV": 18.91, "interband_onset_eV": null, "reflectance_percent": {"450 nm": 48, "550 nm": 54, "633 nm": 53, "650 nm": 52}, "permittivity_at_633_nm": {"ε1": 8.2, "ε2": 25}, "interband_ε2": {"0.5 eV": 49, "0.75 eV": 31, "1 eV": 24, "1.25 eV": 30, "1.5 eV": 28, "2 eV": 25, "3 eV": 15, "5 eV": 10}, "colour_CIELAB": {"L*": 78, "a*": -3, "b*": 5, "C*": 6}, "sunlight_absorbed_by_an_opaque_piece_percent": 46, "daylight_through_a_10_nm_film_percent": 19, "width_of_hyperbolic_range_eV": 0.0, "absorption_of_a_small_sphere_in_water_um2_per_um3": {"400 to 700 nm": 13, "700 to 1350 nm": 4.4}, "mean_interband_ε2_from_800_to_2500_nm": 31}, "ground_state": {"method": "r²SCAN", "program": "dft", "energy_above_hull_meV_per_atom": 14, "magnetic_order": "none"}, "notes_on_the_results": {"notes": ["The free electrons' plasma energy is 2.74 eV (2.9 along a, 2.5 along b and 2.8 along c). The plasmon is given for light polarised along a, where the crystal conducts best. That polarisation's ε₁ first rises through zero at 0.69 eV, but with an ε₂ of 27 that is too damped to count as a plasmon. The lowest zero that is sharp, or has little loss, is the plasmon at 18.91 eV.", "For light polarised along a, the ε₂ of the transitions between bands is already over 1 at 0.3 eV, the lowest energy that is looked at, so no onset is given. A clear window, in which it stays under 1 just above the plasmon, is looked for only where the plasmon lies under 5 eV.", "At 633 nm, depending on the polarisation, it reflects 50% along a, 51% along b and 57% along c, a contrast of 6 points by the unrounded values.", "The absorption of a small sphere of it in water has no strong, clear peak between 0.5 and 5 eV, but rises to 46 μm² per μm³ by 5 eV. The sphere's plasmon needs ε₁ near −3.5 and a small ε₂.", "From 2.35 eV to 4.17 eV, ε₁ is negative for one polarisation and positive for another, and that is the widest of several such stretches. But to count as hyperbolic it has to be larger in size than ε₂ in both, and no such range is 0.05 eV wide. Within that stretch it comes nearest at 3.24 eV, where ε is 4.3 + 14i along a, 3.3 + 14i along b and −2.5 + 15i along c."]}, "run_times": {"this_property": ["r²SCAN single point with independent-particle optics (12 atoms, 320 k-points, 160-point k-mesh for the optics, 190 bands, k·p interpolation between the k-points): 4.9 min on 4 vCPUs (Intel Xeon)."]}}